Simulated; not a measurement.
{"formula": "Y2CoNi3", "space_group": "R-3m", "property": "electric field gradients and quadrupole couplings", "method": {"name": "r²SCAN", "program": "our DFT code", "known_error": "In our tests on 74 crystals, none a known magnet or with a U, 83 quadrupole couplings lay typically 10% from the measured ones, but small ones can be far off, and in four salts with nearly degenerate d orbitals Fe's Mössbauer splittings were mostly 1.6 to 3 times too large."}, "notes": ["The gradients are for atoms at rest. Vzz is the tensor's principal value of largest size. A coupling is the size of eQVzz/h, for the isotope's tabulated quadrupole moment Q (Stone, IAEA, INDC(NDS)-0833, 2021).", "The gradient at Ni is less sure than the known error says. In our repeats of gradients over 0.3 × 10²¹ V/m² that passed our other checks, our DFT code's and VASP's sizes differed by over a quarter at 17 of 48 sites of Ni and 12 of 44 of Ir, against 4% of all others.", "The remaining notes are on the crystal's structure and ground state.", "r²SCAN puts the magnetic metals Cr, Fe and Co too low in energy beside many of their compounds, so one that has been made can seem unstable, most of all where that element is among its competing phases.", "r²SCAN can give a metal moments that are too large, or that the real one lacks, and can choose the wrong order."], "caution": "Some of these results are doubtful; see the notes after them.", "structure": {"cell": {"a": 5.067, "c": 12.307}, "sites": [["Y", "6c", 0, 0, 0.3747], ["Ni", "9d", 0.5, 0, 0.5], ["Co", "3a", 0, 0, 0]], "relaxed_in": "r²SCAN", "starting_structure": "a guess, made by putting other elements into a known structure and scaling its cell"}, "values": {"sites": {"Y": {"Vzz_1e21_V_per_m2": 1.24, "asymmetry": 0.07}, "Ni": {"Vzz_1e21_V_per_m2": -3.16, "asymmetry": 0.16, "isotope": "61Ni", "quadrupole_coupling_size_MHz": 12.4, "highest_NQR_line_MHz": 6.21}, "Co": {"Vzz_1e21_V_per_m2": 2.87, "asymmetry": 0.04, "Vzz_axis": "at 46° to its shortest bond (to Ni)", "isotope": "59Co", "quadrupole_coupling_size_MHz": 29.2, "highest_NQR_line_MHz": 6.25}}}, "ground_state": {"method": "r²SCAN", "program": "our DFT code", "energy_above_hull_meV_per_atom": 61, "magnetic_order": "antiferromagnetic"}, "notes_on_the_results": {"notes": ["By Löwdin's projections, Co's d orbitals hold 7.83 electrons, and dxy + dx²−y² − (dxz + dyz)/2 − dz² is +0.28, with z along the axis of Vzz. These counts move charge from anions to cations, so they compare only between sites with like neighbours, and to about 0.03 electron. A positive imbalance makes Vzz more positive, but uneven p orbitals, which aren't counted, often outweigh it.", "At Y and Ni, a coarser mesh of k-points may change the gradient by up to a quarter, or by 0.04 × 10²¹ V/m² where it is small.", "The gradients are those of the magnetic state, whose order, uneven filling of the orbitals or slight distortion can give a site a gradient or an asymmetry that the structure's symmetry forbids. Where it makes a site's atoms differ, the largest is given. Vzz runs from −3.16 to −2.23 at Ni. An NQR line leaves out the hyperfine field of that order, which would split it.", "The remaining notes are on the crystal's structure and ground state.", "In its magnetic order, a distortion strains the crystal by up to 0.8%, which is averaged out in the structure that is given."]}, "run_times": {"this_property": ["Our DFT code, r²SCAN single point with electric field gradients, 2 runs (12 atoms, spin-polarised): 53 s (500 k-points) and 1.9 min (1,183 k-points) on 16 vCPUs (AMD EPYC).", "Our DFT code, r²SCAN single point (12 atoms, 512 k-points, spin-polarised): 73 s on 16 vCPUs (AMD EPYC).", "Together these used 65 vCPU-minutes."]}}